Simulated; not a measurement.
{"reaction": "Sb(OH) → Sb + OH", "what": "Loss of OH from hydroxoantimony as a radical, in the gas", "ligands": {"OH": "hydroxo"}, "about": "Each species is calculated as one uncharged molecule in vacuum, in its lowest form found, whatever its form in a real solid, liquid or vapour. Molecules are chosen to fill series, and some have never been made.", "series": ["Loss of OH from M(OH) as a radical, in the gas", "Loss of X from SbX as a radical, in the gas", "Loss of OH from Sb(OH)ₙ as a radical, in the gas"], "method": {"program": "The DFT code, in Gaussian basis sets, with all electrons and scalar relativity (X2C).", "structures": "Shapes, conformers and spins were searched with the learned potential OrbMol-v2. The lowest few of each spin were then relaxed in PBE0-D3(BJ), which also gave the harmonic vibrations. That used x2c-TZVPPall on C and H, and the energies' basis on other atoms.", "energies": "Single points on those structures, each with a search for lower electronic states, in x2c-TZVPPall (quadruple zeta from K on) with added diffuse functions, and with no counterpoise correction. Open shells are unrestricted, and so is a singlet where that lowers it. Each species has the spin that is lowest in ωB97M-V, which is the main method. ωB97M(2) is a double hybrid.", "CCSD(T)": "On restricted Hartree–Fock orbitals, in x2c-TZVPPall, plus MP2's change on going to x2c-QZVPPall with added diffuse functions. Hf to Hg instead have cc-pwCVTZ-PP and cc-pwCVQZ-PP, with core potentials. The valence is correlated, with any shells just under it, and the rest is frozen. It isn't extrapolated to a complete basis.", "thermal_terms": "An ideal gas at 1 bar, of rigid rotors with PBE0-D3(BJ)'s unscaled harmonic vibrations. The entropy of modes under about 100 cm⁻¹ is damped by Grimme's formula. Only one conformer counts, so entropies and free energies of floppy molecules are rough. All the methods share these terms, and the spin–orbit shift.", "charges_and_bond_orders": "Intrinsic charges and spin populations come from the DFT code's own form of intrinsic atomic orbitals, and bond orders are Wiberg–Mayer indices in similar orbitals.", "spin_orbit_coupling": "Its shift is that of self-consistent two-component PBE0, in a triple-zeta basis with spin–orbit core potentials on heavy atoms. A light degenerate radical has its first-order lowering instead, and a free F, Cl or Br atom has its hydride's shift plus that lowering (an atom's from the DFT code's built-in PBE atom)."}, "check_against_measurements": "This reaction counts as unchecked, as the check had too few cases like it. On 36 measured main-group bond enthalpies (nearly all to H, halogens or alkyls, and none of them to Ga or In), ωB97M-V is off by a mean of 10 kJ/mol (3.1%), and passes the marks that were set beforehand.", "check_of_the_search": "Of 139 random reactions that were searched again, with 2.5 times the effort and other random starts, 0 of 263 species and 2 of 32 saddles came out over 4 kJ/mol lower. The largest fall in a barrier was 41 kJ/mol (13%). The reaction enthalpies moved by a mean of 0.1 kJ/mol (0.04%). That leaves out 1 whose repeat hadn't ended.", "products_less_reactants": {"enthalpy_at_298_K_kJ_per_mol": {"ωB97M-V": 300.2, "PBE0-D3(BJ)": 295.1, "r²SCAN-D4": 299.4, "ωB97M(2)": 301.0, "CCSD(T)": 288.3}, "agreement": "The 5 values agree on its sign. They span 13 kJ/mol, or 4% of ωB97M-V's.", "its_parts_kJ_per_mol": {"ωB97M-V electronic energy": 306.6, "spin–orbit shift": -2.0, "PBE0-D3(BJ) zero-point energy": -9.3, "heating to 298 K": 4.9}, "PBE0-D3(BJ)_entropy_at_298_K_J_per_mol_K": 101, "ωB97M-V_Gibbs_energy_at_1_bar_kJ_per_mol": {"298 K": 270, "500 K": 249, "700 K": 228}, "D3(BJ)_dispersion's_part_of_PBE0's_value_kJ_per_mol": 2.6}, "the_broken_bond_in_PBE0-D3(BJ)": {"ligand": "OH", "distances_Å": {"Sb–O": 1.969}, "bond_order": 0.92, "relaxed_force_constant_N_per_m": 315, "ligand's_intrinsic_charge_e": -0.45, "ligand's_Bader_charge_e": -0.61, "electronic_energy_to_part_the_unrelaxed_fragments_kJ_per_mol": 301, "their_relaxation_afterwards_kJ_per_mol": {"the rest": 0, "the ligand": 0}}, "ceilings_on_the_rate": {"method": "A rough ceiling, as no path was searched: the equilibrium constant, times the rate at which the two products would rejoin if every collision of hard spheres 5 Å across did so, and at most kT/h. A barrier to rejoining, a change of spin or the need to line up makes the real rate lower, perhaps by powers of ten. It's the forward rate alone, in the high-pressure limit, so a small molecule at a reactor's pressure can be far slower, and a surface far faster. The rates aren't checked against measurements, and an error of 10 kJ/mol changes one 8-fold at 300 °C. The methods share their entropies, whose error can be tenfold too, and isn't in the spread.", "200 °C": {"log10_of_the_rate_per_s": {"ωB97M-V": -17.9, "PBE0-D3(BJ)": -17.3, "r²SCAN-D4": -17.8, "ωB97M(2)": -17.9, "CCSD(T)": -16.5}, "spread_across_methods_in_powers_of_ten": 1.4, "in_ωB97M-V": {"set_by": "the products' parting", "ΔH_kJ_per_mol": 302, "log10_of_the_prefactor_of_exp(−ΔH/RT)_per_s": 15.4}}, "300 °C": {"log10_of_the_rate_per_s": {"ωB97M-V": -12.1, "PBE0-D3(BJ)": -11.6, "r²SCAN-D4": -12.0, "ωB97M(2)": -12.2, "CCSD(T)": -11.0}, "spread_across_methods_in_powers_of_ten": 1.2, "in_ωB97M-V": {"set_by": "the products' parting", "ΔH_kJ_per_mol": 302, "log10_of_the_prefactor_of_exp(−ΔH/RT)_per_s": 15.4}}, "400 °C": {"log10_of_the_rate_per_s": {"ωB97M-V": -8.0, "PBE0-D3(BJ)": -7.6, "r²SCAN-D4": -8.0, "ωB97M(2)": -8.1, "CCSD(T)": -7.1}, "spread_across_methods_in_powers_of_ten": 1.0, "in_ωB97M-V": {"set_by": "the products' parting", "ΔH_kJ_per_mol": 302, "log10_of_the_prefactor_of_exp(−ΔH/RT)_per_s": 15.4}}}, "species": [{"species": "Sb(OH)", "name": "hydroxoantimony", "formula": "HOSb", "spin": "triplet", "⟨S²⟩_in_ωB97M-V": 2.005, "spins_tried": ["singlet", "triplet"], "starts_relaxed": {"by the learned potential": 18, "by DFT, until clearly higher": 6}, "in_PBE0-D3(BJ)": {"bonds_to_the_centre": [{"ligand": "OH", "count": 1, "distances_Å": {"Sb–O": 1.969}, "bond_order": 0.92, "relaxed_force_constant_N_per_m": 315, "ligand's_intrinsic_charge_e": -0.45}], "centre's_charge_e": {"intrinsic": 0.45, "Bader": 0.61}, "centre's_intrinsic_spin_population": 1.9, "dipole_moment_D": 1.43, "highest_filled_level_eV": -5.84, "orbital_gap_eV": 3.2, "zero_point_energy_kJ_per_mol": 31.8, "entropy_at_298_K_J_per_mol_K": 263, "strongest_harmonic_infrared_bands_[cm⁻¹,km/mol]": [[611, 107], [821, 51], [3891, 101]], "atoms_Å": "Sb 0.000 0.000 0.000; O -0.578 0.881 -1.663; H -0.448 1.831 -1.653"}}, {"species": "Sb", "name": "antimony atom", "formula": "Sb", "spin": "quartet", "⟨S²⟩_in_ωB97M-V": 3.751, "spins_tried": ["doublet", "quartet"], "electronic_energies_of_other_low_spins_over_this_one_kJ_per_mol": {"broken-symmetry doublet (a mixture of spins, with ⟨S²⟩ = 1.76 in ωB97M-V)": {"ωB97M-V": 51.6, "PBE0-D3(BJ)": 58.2, "r²SCAN-D4": 51.8, "ωB97M(2)": 62.8}}, "in_PBE0-D3(BJ)": {"centre's_intrinsic_spin_population": 3.0, "dipole_moment_D": 0.0, "highest_filled_level_eV": -6.52, "orbital_gap_eV": 3.9, "zero_point_energy_kJ_per_mol": 0.0, "entropy_at_298_K_J_per_mol_K": 180, "atoms_Å": "Sb 0.000 0.000 0.000"}}, {"species": "OH", "name": "hydroxyl radical", "formula": "HO", "smiles": "[OH]", "spin": "doublet", "⟨S²⟩_in_ωB97M-V": 0.753}], "run_times": ["search over shapes, conformers and spins, with the learned potential OrbMol-v2, 2 runs (2 to 3 atoms): 14 to 24 s each on 4 vCPUs (Intel Xeon).", "PBE0-D3(BJ) relaxations and vibrations, in the DFT code, 3 runs (1 to 3 atoms): 5 to 125 s each on 4 vCPUs (AMD EPYC).", "single points in four functionals, with PBE0's charges and bond orders, in the DFT code, 4 runs (1 to 3 atoms): 8 to 39 s each on 4 vCPUs (AMD EPYC).", "PBE0 single points without and with spin–orbit coupling, in the DFT code, 3 runs (1 to 3 atoms): 4 to 14 s each on 4 vCPUs (AMD EPYC).", "CCSD(T) in a triple-zeta basis, and MP2 in a quadruple-zeta one, in the DFT code, 3 runs (1 to 3 atoms): 3 to 18 s each on 4 vCPUs (AMD EPYC).", "PBE0-D3(BJ) single points of the two unrelaxed fragments, in the DFT code (1 atoms): 6 s on 4 vCPUs (AMD EPYC)."]}